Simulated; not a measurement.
{"formula": "MgP2O6", "space_group": "C2/c", "property": "point defect", "of": {"defect": "C on O's site", "site": ["O", "8f", 0.0759, 0.1072, 0.1517]}, "method": {"name": "DD-RSH-CAM supercell at one k-point, with the atoms held where r²SCAN left them after a search in PBEsol, and corrected for its size", "program": "VASP 6.6.1, with our DFT code for the band gap and the permittivities, and pydefect 0.10.1 for the correction", "known_error": "Four deep acceptors' levels were 0.4 to 1.2 eV deeper than measured."}, "notes": ["Each charge's spin was chosen at a k-point that splits degenerate levels, and in PBEsol unless another came close there, so a higher one may be the true one. Only the nearest neighbours are listed, so longer bonds may be left out.", "In our tests on nine oxides of Zn, Cd or main-group metals, DD-RSH-CAM's gap was always wider than the measured one, by 0.7 eV on average. So this gap may be too wide, and levels may lie nearer one edge or both than is given.", "The remaining notes are on the crystal's structure and ground state.", "The gap in r²SCAN is typically 20 to 30% too narrow, by our tests."], "caution": "Some of these results are doubtful; see the notes after them.", "values": {"host_band_gap_eV": 10.69, "stable_charges": [2, 1, 0, -1, -2], "transition_levels": [{"charges": "+2/+1", "above_valence_band_eV": 3.16, "below_conduction_band_eV": 7.53}, {"charges": "+1/0", "above_valence_band_eV": 4.09, "below_conduction_band_eV": 6.6}, {"charges": "0/-1", "above_valence_band_eV": 6.19, "below_conduction_band_eV": 4.5}, {"charges": "-1/-2", "above_valence_band_eV": 7.85, "below_conduction_band_eV": 2.84}]}, "structure": {"cell": {"a": 11.749, "b": 8.261, "c": 9.982, "beta": 119.04}, "sites": [["Mg", "4c", 0.25, 0.25, 0], ["Mg", "4e", 0, 0.5526, 0.25], ["P", "8f", 0.0088, 0.2383, 0.4768], ["P", "8f", 0.1972, 0.0096, 0.6967], ["O", "8f", 0.0289, 0.3809, 0.4033], ["O", "8f", 0.0493, 0.2588, 0.9185], ["O", "8f", 0.0759, 0.1072, 0.1517], ["O", "8f", 0.1444, 0.146, 0.5665], ["O", "8f", 0.2016, 0.4191, 0.8246], ["O", "8f", 0.2333, 0.0795, 0.8474]], "relaxed_in": "r²SCAN", "starting_structure": "a calculated one from the Materials Project"}, "ground_state": {"method": "r²SCAN", "program": "our DFT code", "energy_above_hull_meV_per_atom": 0, "magnetic_order": "none"}, "notes_on_the_results": {"notes": ["Charges from +2 to −2 were calculated, in a supercell of 108 atoms whose images lie 10.0 Å apart. There, at one mean-value k-point, away from Γ, VASP relaxed 20 defect structures with PBEsol, and then, with r²SCAN, the best at each charge that the defect held. A relaxation stops, often at its first step in the second functional, once it is predicted to gain under 4 meV more in the first or 8 meV in the second, and that gain is counted. One that runs out of steps may have up to 50 meV left. The size correction (after Kumagai and Oba) uses a static permittivity of 4.6 to 6.0 by axis. Of three sites it is on the one that is lowest at a charge of −2, by 2.49 and 3.39 eV in PBEsol. Its other charges were started only there, and on another site its levels may differ. Of the six sites that O has, only three were calculated.", "VASP then ran DD-RSH-CAM on five of the defect's structures and on the perfect cell, with the atoms held. Those are the states that were stable in r²SCAN or might become so, and the hybrid hasn't tested any other charge. The valence-band top is the perfect cell's highest level, moved by r²SCAN's step from its k-point to the true top, and the gap of 10.7 eV is DD-RSH-CAM's by our DFT code. DD-RSH-CAM's share of exact exchange falls from 100% at short range to 40% at long range, which is the inverse of the crystal's electronic permittivity, and is half way between at 0.3 Å.", "As the Fermi level rises through the gap, the defect's charge goes from +2 to +1, then 0, then −1, then −2. (+2/+1) lies 3.16 eV above the valence-band top and 7.53 eV below the conduction-band bottom. (+1/0) lies 4.09 eV above the valence-band top and 6.60 eV below the conduction-band bottom. (0/−1) lies 6.19 eV above the valence-band top and 4.50 eV below the conduction-band bottom. (−1/−2) lies 7.85 eV above the valence-band top and 2.84 eV below the conduction-band bottom.", "Counting from the valence-band top, the study from r²SCAN's energies, in HSE06's gap of 7.7 eV, has (+2/+1) at 1.54 eV; (+1/0) at 2.01 eV; (0/−1) at 4.03 eV; (−1/−2) at 5.71 eV. That puts (+2/+1) 6.20 eV, (+1/0) 5.73 eV, (0/−1) 3.71 eV and (−1/−2) 2.03 eV below HSE06's conduction-band bottom.", "At a charge of −2, it has 2 P at 1.61 Å, where O had 2 P at 1.60 Å, and lies 0.3 Å off the site. At a charge of −1, with one unpaired electron and 75% of the atoms' spin on one C, it has 2 P at 1.67 Å, where O had 2 P at 1.60 Å, and lies 0.3 Å off the site. At a charge of 0, with two unpaired electrons and 78% of the atoms' spin on one C, it has 2 P at 1.74 Å, where O had 2 P at 1.60 Å. At a charge of +1, with one unpaired electron and 67% of the atoms' spin on one C, it has 1 O at 1.37 Å and 1 P at 1.78 Å, where O had 2 P at 1.60 Å (of which 1 P is now 1.80 Å away), and lies 0.4 Å off the site, and one P atom has moved 1.0 Å off its site. At a charge of +2, it has 1 O at 1.27 Å, where O had 2 P at 1.60 Å (of which 2 P are now 1.83 to 1.86 Å away), and lies 0.6 Å off the site, and one P atom has moved 1.1 Å off its site.", "At a charge of −1, DD-RSH-CAM leaves a force of 1.4 eV/Å, net of any in the perfect cell, on an atom, so that state might gain up to some tenths of an eV by relaxing.", "Another form of this crystal is 2 meV per atom lower, so this one may be unstable to a distortion that this supercell can't hold."]}, "run_times": {"this_property": ["Our DFT code, r²SCAN DFPT permittivity and Born charges with their ground state (36 atoms, 30 k-points, further k-points of its own for the field's response): 28 s on 16 vCPUs (AMD EPYC).", "Our DFT code, RPA@r²SCAN dielectric matrix at one q-point with its ground state (36 atoms, 2 k-points, 1,767 empty bands, 150 eV screening cutoff): 60 s on 16 vCPUs (AMD EPYC).", "Our DFT code, DD-RSH-CAM single point (36 atoms, 16 k-points): 96 s on 16 vCPUs (AMD EPYC).", "Our DFT code, DD-RSH-CAM's screened stand-in single point with band energies (36 atoms, 16 k-points, bands at 1 k-point): 1.8 min on 16 vCPUs (AMD EPYC).", "Our DFT code, r²SCAN single point (36 atoms, 30 k-points): 37 s on 4 vCPUs (AMD EPYC).", "Our DFT code, HSE06 single point with band energies (36 atoms, 16 k-points, bands at 1 k-point): 1.8 min on 16 vCPUs (AMD EPYC).", "Our DFT code, r²SCAN single point with band energies (36 atoms, 48 k-points, bands at 4 k-points): 10 s on 16 vCPUs (AMD EPYC).", "Our DFT code, r²SCAN DFPT Γ-point phonons, permittivity and Born charges with their ground state (36 atoms, 30 k-points, further k-points of its own for the field's response): 94 s on 16 vCPUs (AMD EPYC).", "pydefect, finite-size charge corrections, 22 runs: 2 to 3 s each on 4 vCPUs (AMD EPYC), summing to 55 s.", "Its runs, timed or not, include those on the perfect crystal, and the semilocal search for the defect's structures."]}}